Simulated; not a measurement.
{"formula": "C24H20AsI", "space_group": "I-4", "property": "electric field gradients and quadrupole couplings", "method": {"name": "r²SCAN+rVV10", "program": "dft", "known_error": "In our tests on 74 crystals, 83 quadrupole couplings of various elements lay typically 10% from the measured ones, and within 25% four times in five, though small ones can be far off."}, "notes": ["The gradients are for atoms at rest. Vzz is the tensor's principal value of largest size. A coupling is the size of eQVzz/h, for the isotope's tabulated quadrupole moment Q (Stone, IAEA, INDC(NDS)-0833, 2021). A site's number counts its element's sites in the structure's order.", "Spin–orbit coupling is left out, which can move the gradients at and beside I. In our tests it moved some heavy elements' by next to nothing, and Bi's in Bi₂Se₃ by over half.", "Our tests had no ²H. Where water or a CH₃, NH₃ or NH₄ group turns, a measured coupling is an average, and can be far smaller.", "The remaining notes are on the crystal's structure and ground state.", "In a crystal of molecules, the gap in r²SCAN+rVV10 was typically 35 to 45% narrower than by G₀W₀ in our tests.", "With spin–orbit coupling a gap in r²SCAN+rVV10 is usually too narrow, so it needn't be nearer the real one than the gap without."], "structure": {"cell": {"a": 11.993, "c": 6.676}, "sites": [["C", "8g", 0.0457, 0.2175, 0.8339], ["C", "8g", 0.0644, 0.8422, 0.2945], ["C", "8g", 0.0751, 0.105, 0.833], ["C", "8g", 0.0977, 0.2893, 0.6996], ["C", "8g", 0.1378, 0.7885, 0.423], ["C", "8g", 0.1798, 0.2494, 0.5711], ["H", "8g", 0.0228, 0.1819, 0.2932], ["H", "8g", 0.0164, 0.7504, 0.9366], ["H", "8g", 0.0731, 0.3762, 0.6932], ["H", "8g", 0.1075, 0.7216, 0.5168], ["H", "8g", 0.1947, 0.7184, 0.0359], ["As", "2a", 0, 0, 0], ["I", "2c", 0, 0.5, 0.25]], "relaxed_in": "r²SCAN+rVV10", "starting_structure": "a measured one from the Crystallography Open Database"}, "values": {"sites": {"C1": {"Vzz_1e21_V_per_m2": 3.04, "asymmetry": 0.21}, "C2": {"Vzz_1e21_V_per_m2": 3.01, "asymmetry": 0.2}, "C3": {"Vzz_1e21_V_per_m2": -2.24, "asymmetry": 0.04}, "C4": {"Vzz_1e21_V_per_m2": 3.13, "asymmetry": 0.08}, "C5": {"Vzz_1e21_V_per_m2": 3.38, "asymmetry": 0.1}, "C6": {"Vzz_1e21_V_per_m2": 3.48, "asymmetry": 0.03}, "H1": {"Vzz_1e21_V_per_m2": 2.82, "asymmetry": 0.08, "isotope": "2H", "quadrupole_coupling_size_MHz": 0.195, "highest_NQR_line_MHz": 0.15}, "H2": {"Vzz_1e21_V_per_m2": 2.84, "asymmetry": 0.07, "isotope": "2H", "quadrupole_coupling_size_MHz": 0.197, "highest_NQR_line_MHz": 0.151}, "H3": {"Vzz_1e21_V_per_m2": 2.84, "asymmetry": 0.06, "isotope": "2H", "quadrupole_coupling_size_MHz": 0.196, "highest_NQR_line_MHz": 0.15}, "H4": {"Vzz_1e21_V_per_m2": 2.89, "asymmetry": 0.06, "isotope": "2H", "quadrupole_coupling_size_MHz": 0.2, "highest_NQR_line_MHz": 0.153}, "H5": {"Vzz_1e21_V_per_m2": 2.86, "asymmetry": 0.06, "isotope": "2H", "quadrupole_coupling_size_MHz": 0.198, "highest_NQR_line_MHz": 0.151}, "As": {"Vzz_1e21_V_per_m2": 0.61, "asymmetry": 0.0, "isotope": "75As", "quadrupole_coupling_size_MHz": 4.61, "highest_NQR_line_MHz": 2.3}, "I": {"Vzz_1e21_V_per_m2": 3.97, "asymmetry": 0.0, "Vzz_axis": "along c", "isotope": "127I", "quadrupole_coupling_size_MHz": 66.1, "highest_NQR_line_MHz": 19.8}}}, "ground_state": {"method": "r²SCAN+rVV10", "program": "dft", "energy_above_hull_meV_per_atom": 183, "magnetic_order": "none"}, "notes_on_the_results": {"notes": ["By Löwdin's projections, I's p orbital along the axis of Vzz holds 1.92 electrons, and the two across it 1.93 each on average. These counts move charge from anions to cations, so they compare only between sites with like neighbours, and to about 0.03 electron. In our tests an imbalance of under 0.2 electron followed the gradient poorly.", "The remaining notes are on the crystal's structure and ground state.", "Its volume ends 6% smaller than in the measured structure from which it began. The calculation leaves out thermal and zero-point expansion."]}, "run_times": {"this_property": ["r²SCAN+rVV10 single point with electric field gradients (46 atoms, 96 k-points): 17 s on 16 vCPUs (AMD EPYC).", "r²SCAN+rVV10 single point (46 atoms, 96 k-points): 33 s on 16 vCPUs (AMD EPYC).", "Together these used 13 vCPU-minutes."]}}